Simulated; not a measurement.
{"formula": "Y2Sc3", "space_group": "R-3m", "property": "magnetic ground state among collinear orders", "method": {"name": "r²SCAN", "program": "dft", "known_error": "On metals with no moment on V to Ni or in an f shell in our tests, it told rightly whether a magnet has a net moment or is an antiferromagnet in 4 of 7, gave moments to 7 of 18 that have no magnetic order, and made weak magnets' moments several times too large. Its competing phases and elements may have used any of our builds. Put on one zero, their energies agreed within 0.13 meV per atom in nine of ten, but about one magnetic run in fifty ended in another state."}, "notes": ["The moments are spins alone, and a site's is that within a sphere whose radius is about 0.4 of its atom's shortest bond.", "A label such as Sc1 counts that element's sites, in the structure's order.", "The polarisation is averaged over about 0.1 eV.", "r²SCAN can give a metal moments that are too large, or that the real one lacks, and can choose the wrong order."], "caution": "Some of these results are doubtful; see the notes after them.", "values": {"magnetic_order": "ferromagnetic", "kind_of_order_is_decided_in_this_method": true, "net_moment_μB_per_formula_unit": 2.93, "magnetisation_T": 0.24, "site_moments_μB": {"Sc1": 0.59, "Sc2": 0.66}, "spin_polarisation_at_fermi_level_percent": 39, "list_of_orders": [{"order": "parallel spins", "energy_meV_per_magnetic_atom": 0}, {"order": "the ground state's order", "energy_meV_per_magnetic_atom": 10.9}, {"order": "parallel spins (0.2 to 0.6 μB on Sc)", "energy_meV_per_magnetic_atom": 13.9}]}, "structure": {"cell": {"a": 3.432, "c": 42.138}, "sites": [["Y", "6c", 0, 0, 0.2028], ["Sc", "3a", 0, 0, 0], ["Sc", "6c", 0, 0, 0.3966]], "relaxed_in": "r²SCAN", "starting_structure": "a calculated one from the Alexandria database"}, "ground_state": {"method": "r²SCAN", "program": "dft", "energy_above_hull_meV_per_atom": 97}, "notes_on_the_results": {"notes": ["By their coarse meshes of k-points, the list's energies can be several meV off.", "This is the lowest state found from 11 collinear starts. The list's distances and energies, per Sc, are from rougher runs with fewer k-points, on the structure relaxed from parallel spins. With the two compared states relaxed and with the full k-points, the best other state lies 8.1 meV per Sc higher. The list leaves out further states, from +29 up."]}}